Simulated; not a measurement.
{"formula": "LaVGe3", "space_group": "P6_3/mmc", "property": "relaxed structure and formation energy", "method": {"name": "r²SCAN", "program": "dft", "known_error": "On magnetic metals in our tests, it missed measured formation enthalpies by 0.08 eV per atom and volumes by 2% on average."}, "notes": ["A learned potential took the relaxation's first steps, and DFT finished it. No distortion of lower symmetry was looked for, except any that an order of spins or orbitals brings, so the crystal may be unstable against one.", "The hull is built from a list of measured and predicted phases of these elements, in the same method. Most of those were relaxed by a learned potential and then loosely by DFT, which in a few left the potential's cell as it was.", "In our tests the cohesive energies of 22 transition metals missed by 0.4 eV per atom on average, and a compound carries its elements' errors in proportion.", "The formation energy is relative to double hcp La, bcc V and diamond Ge.", "Our list of phases has no other structure of this formula, so none was compared.", "r²SCAN can give a metal moments that are too large, or that the real one lacks, and can choose the wrong order."], "caution": "Some of these results are doubtful; see the notes after them.", "values": {"formation_energy_eV_per_atom": -0.638, "energy_above_hull_meV_per_atom": 0, "cohesive_energy_eV_per_atom": 4.69, "band_gap_eV": 0.0, "states_at_fermi_level_per_eV_per_atom": 0.12, "unenhanced_sommerfeld_coefficient_mJ_per_K2_per_mol_of_atoms": 0.29, "density_g_per_cm3": 6.86, "volume_Å3_per_atom": 19.73, "magnetic_order": "antiferromagnetic", "kind_of_order_is_decided_in_this_method": true, "net_moment_μB_per_formula_unit": 0.0, "dimensions_of_bonding": 3, "is_polar": false, "nearest_neighbours_Å": {"Ge–Ge": 2.56, "V–Ge": 2.58, "La–Ge": 3.15}, "neighbours": {"La": "12 Ge (6 at 3.15 and 6 at 3.26 Å) [distorted anticuboctahedron]", "V": "6 Ge at 2.58 Å and 2 V at 2.91 Å", "Ge": "2 Ge at 2.56 Å, 2 V at 2.58 Å and 4 La (2 at 3.15 and 2 at 3.26 Å)"}, "shortest_distances_of_other_pairs_Å": {"La–V": 3.9}, "lowest_mixture_of_other_formulas": [{"formula": "La6Ge11", "space_group": "P2_1/c", "share_of_atoms": 0.567, "formation_energy_eV_per_atom": -0.808, "structure_is_from": "the Materials Project"}, {"formula": "V5Ge3", "space_group": "I4/mcm", "share_of_atoms": 0.32, "formation_energy_eV_per_atom": -0.422, "structure_is_from": "the Materials Project"}, {"formula": "Ge", "share_of_atoms": 0.113}], "energy_above_that_mixture_meV_per_atom": -45}, "structure": {"cell": {"a": 6.26, "c": 5.815}, "sites": [["La", "2c", "1/3", "2/3", 0.25], ["V", "2a", 0, 0, 0], ["Ge", "6h", 0.803, 0.606, 0.25]], "relaxed_in": "r²SCAN", "before_relaxation": {"source": "a calculated one from the Materials Project", "space_group": "P6_3/mmc", "cell": {"a": 6.261, "c": 5.678}, "sites": [["La", "2c", "1/3", "2/3", 0.25], ["V", "2a", 0, 0, 0], ["Ge", "6h", 0.8057, 0.6114, 0.25]]}}, "measured": ["Measurements find no magnetic order, by magnetic measurements, on a polycrystal (Bie and Mar, Journal of Materials Chemistry, 2009)."], "notes_on_the_results": {"notes": ["The states at the Fermi level are averaged over about 0.1 eV. Its bands overlap so little that this average may be what gives it most of them, so they and the Sommerfeld coefficient are only rough.", "The relaxed crystal is itself among the listed phases, one from the Materials Project, and the Materials Project or the COD lists a sample in its space group.", "It has no gap, as the valence and conduction bands overlap, by at least 0.12 eV."]}, "run_times": {"relaxation_and_ground_state": ["r²SCAN single point, 12 runs (10 atoms): from 6 s (7×7×7 k-mesh, light settings) to 86 s (576 k-points, spin-polarised) on 4 vCPUs (AMD EPYC), summing to 8.8 min.", "r²SCAN single point, 5 runs (spin-polarised): from 15 s (10 atoms, 576 k-points) to 4.9 min (20 atoms, 168 k-points, light settings) on 16 vCPUs (AMD EPYC), summing to 8.2 min.", "r²SCAN relaxation, with its SCF unconverged, 2 runs (10 atoms, 252 k-points, spin-polarised): 39 to 93 s each on 16 vCPUs (AMD EPYC).", "r²SCAN relaxation, 5 runs (10 atoms, 252 k-points, spin-polarised): from 34 s (6 steps) to 3.6 min (5 steps) on 16 vCPUs, summing to 8.5 min.", "r²SCAN single point with band energies, 3 runs (10 atoms, 576 k-points, spin-polarised): from 36 s (bands at 33 k-points) to 93 s (bands at 480 k-points) on 16 vCPUs (AMD EPYC), summing to 3.0 min.", "Together these used 6.4 vCPU-hours."]}}